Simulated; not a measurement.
{"formula": "Na2ErYTe4", "space_group": "P2/m", "property": "effective masses", "method": {"name": "r²SCAN+rVV10 without spin–orbit coupling or phonons, as the bare bands' conductivity masses, averaged over each edge's carriers at 300 K", "program": "Our DFT code and BoltzTraP2 26.3.1", "known_error": "We have no test with 4f electrons in the core, and in our tests against HSE06 with spin–orbit coupling, r²SCAN's mean masses were 8% off for the electrons of 12 semiconductors and 13% off for the holes of nine, which were mostly too light."}, "notes": ["A carrier's mass is the harmonic mean over directions.", "The distance to the next band is the least at one k-point, among the states within 0.1 eV of the edge.", "Spin–orbit coupling on its heavy atoms can change the masses markedly.", "Real 4f levels, which are left out, can lie within the gap, and then take the place of a band edge.", "Coordinates of k are in the reciprocal axes of the conventional cell.", "The remaining notes are on the crystal's structure and ground state.", "Er is calculated as trivalent, with its 4f electrons held in the core, so their moment and levels are left out. Its PAW file is pslibrary's, regenerated with an added f projector that was set by agreement with VASP.", "The gap in r²SCAN+rVV10 is typically 20 to 30% too narrow, by our tests.", "With spin–orbit coupling a gap in r²SCAN+rVV10 is usually too narrow, so it needn't be nearer the real one than the gap without.", "The ground state's values with spin–orbit coupling are our DFT code's without it, plus the changes that VASP finds in r²SCAN, since our DFT code can't add it with our PAW files that hold 4f electrons in the core."], "caution": "The crystal's structure or ground state is in some doubt; see the notes after the results.", "structure": {"cell": {"a": 7.58, "b": 4.378, "c": 7.843, "beta": 108.79}, "sites": [["Na", "1a", 0, 0, 0], ["Na", "1e", 0.5, 0.5, 0], ["Er", "1f", 0, 0.5, 0.5], ["Y", "1g", 0.5, 0, 0.5], ["Te", "2m", 0.2423, 0, 0.7337], ["Te", "2n", 0.2527, 0.5, 0.2649]], "relaxed_in": "r²SCAN+rVV10", "starting_structure": "a calculated one from the Alexandria database"}, "values": {"electron_mass_mₑ": 0.48, "electron_masses_by_direction_mₑ": {"at 3° from a": 0.42, "along b": 0.43, "at 3° from the normal to the ab plane": 0.67}, "electron_density_of_states_mass_mₑ": 1.1, "effective_density_of_conduction_states_at_300_K_per_cm3": 2.9e+19, "conduction_bottom_at": "zone-boundary point k = (0.5, 0.5, −0.5)", "distance_to_the_next_conduction_band_eV": 0.01, "hole_mass_mₑ": 0.53, "hole_masses_by_direction_mₑ": {"along a": 0.38, "along b": 0.38, "normal to the ab plane": 2.4}, "hole_density_of_states_mass_mₑ": 1.0, "effective_density_of_valence_states_at_300_K_per_cm3": 2.7e+19, "valence_top_at": "Γ", "distance_to_the_next_valence_band_eV": 0.0}, "ground_state": {"method": "r²SCAN+rVV10", "program": "our DFT code", "energy_above_hull_meV_per_atom": 0, "magnetic_order_without_4f_moments": "none"}, "notes_on_the_results": {"notes": ["The conduction band comes within 0.02 eV of its bottom at Γ too.", "Two bands meet at the valence top, to within 5 meV.", "The remaining notes are on the crystal's structure and ground state.", "The ground state's band edges weren't searched for again with spin–orbit coupling, so its gap with that may be too wide."]}, "run_times": {"this_property": ["Our DFT code, r²SCAN+rVV10 single point with band energies, 5 runs (8 atoms, 36 k-points): from 8 s (bands at 72 k-points) to 24 s (bands at 281 k-points) on 16 vCPUs (Intel Xeon), summing to 70 s.", "BoltzTraP2, band interpolation and Boltzmann transport (8 atoms, 5 bands, 576 irreducible k-points): 6 s on 4 vCPUs (AMD EPYC).", "Together these used 19 vCPU-minutes."]}}